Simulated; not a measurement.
{"formula": "Nd3NS3", "space_group": "Pnma", "property": "elastic stiffness", "method": {"name": "r²SCAN, from the stresses under strains of about 1% with the atoms relaxed, at 0 K", "program": "our DFT code", "known_error": "In our tests of r²SCAN on semiconductors and insulators without moments, the bulk modulus was typically 6% from the measured one (167 crystals), and the shear modulus 4%, mostly too high (57)."}, "notes": ["The constants are the independent ones, in Voigt's notation, with x along a and y in the plane of a and b.", "The first three moduli are a polycrystal's, as Hill's means of Reuss's and Voigt's bounds, and they give the sound speeds and the Debye temperature. The hydrostatic bulk modulus is a single crystal's, in the limit of zero pressure. The minimum conductivity is Cahill's estimate of what vibrations alone would carry in the same solid fully disordered, at high temperature, and isn't the crystal's.", "An elastically stable crystal can still have unstable vibrations.", "With 4f held in the core, any softening from those electrons' order or their response to a strain is left out. In our tests on 19 such crystals of trivalent lanthanides, eight of them elements, the bulk modulus was typically 4% from the measured one.", "The remaining notes are on the crystal's structure and ground state.", "Nd is calculated as trivalent, with its 4f electrons held in the core, so their moment and levels are left out. Its PAW file is pslibrary's, regenerated with an added f projector that was set by agreement with VASP.", "The gap in r²SCAN is typically 20 to 30% too narrow, by our tests."], "values": {"bulk_modulus_GPa": 60.4, "shear_modulus_GPa": 32.5, "young_modulus_GPa": 82.6, "poisson_ratio": 0.27, "elastically_stable": true, "elastic_constants_GPa": {"C11": 85.0, "C12": 50.1, "C13": 29.5, "C22": 143, "C23": 49.8, "C33": 87.0, "C44": 42.6, "C55": 34.4, "C66": 27.3}, "density_g_per_cm3": 5.53, "hydrostatic_bulk_modulus_GPa": 57.1, "bulk_modulus_bounds_GPa": [57.1, 63.8], "shear_modulus_bounds_GPa": [31.7, 33.2], "universal_anisotropy_index": 0.36, "bulk_over_shear_modulus": 1.86, "young_moduli_along_x_y_z_GPa": [65.4, 99.9, 67.5], "linear_compressibilities_along_x_y_z_per_TPa": [8.21, 1.35, 7.94], "longitudinal_sound_speed_km_per_s": 4.33, "transverse_sound_speed_km_per_s": 2.42, "mean_sound_speed_km_per_s": 2.7, "debye_temperature_K": 281, "minimum_lattice_thermal_conductivity_W_per_m_K": 0.63}, "structure": {"cell": {"a": 12.288, "b": 4.025, "c": 13.175}, "sites": [["Nd", "4c", 0.0432, 0.25, 0.148], ["Nd", "4c", 0.0788, 0.25, 0.6285], ["Nd", "4c", 0.2191, 0.25, 0.8651], ["N", "4c", 0.0434, 0.25, 0.798], ["S", "4c", 0.085, 0.25, 0.3939], ["S", "4c", 0.2719, 0.25, 0.1958], ["S", "4c", 0.3633, 0.25, 0.4946]], "relaxed_in": "r²SCAN", "starting_structure": "a calculated one from the Materials Project"}, "ground_state": {"method": "r²SCAN", "program": "our DFT code", "energy_above_hull_meV_per_atom": 0, "magnetic_order_without_4f_moments": "none"}, "run_times": {"this_property": ["Our DFT code, r²SCAN relaxation in a fixed cell for the elastic constants, 7 runs (28 atoms, 32 k-points): from 22 s (5 steps) to 76 s (6 steps) on 16 vCPUs, summing to 5.8 min."]}}